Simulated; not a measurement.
{"title": "A matched pair for the selective deposition of Mo: Mo(CO)₆, with Hacac as the inhibitor, on TiN(100) and on Al₂O₃", "precursor": "Mo(CO)₆ [hexacarbonylmolybdenum]", "inhibitor": "Hacac [acetylacetone (enol)]", "co-reactant": "H₂ [hydrogen]", "series": ["Selective deposition: each precursor, after Hacac [acetylacetone (enol)], on two surfaces. The first is bare TiN(100), and the second is amorphous Al₂O₃ with 7.2 OH per nm²", "Selective deposition: Mo(CO)₆ [hexacarbonylmolybdenum], after each inhibitor, on two surfaces. The first is bare TiN(100), and the second is amorphous Al₂O₃ with 7.2 OH per nm²"], "method": "Plane-wave PAW DFT, on periodic slabs. Learned potentials quenched any glass and proposed the poses and paths, and r²SCAN+rVV10 refined the lowest, so it gives the structures, bond lengths and charges. The other functionals' energies are single points on those structures, with hybrids only where the slab has a gap. A lower pose or path may exist, and only a few sorts of first reaction were searched. On a layer those were up to three sorts at what is left of the surface, and one attack on the inhibitor.", "known_errors": "Such calculations failed our test of whether they predict a measured selectivity. A kinetic rule, which we fixed beforehand, turned their energies into a call of growth on one surface, on the other, or with no selectivity. It was right for 22 of 50 published cases (44%), where always saying “no selectivity” is right for 25. Of the 25 selective cases it got 6 and had 3 backwards, and it called 9 of the other 25 selective. Where all the functionals agreed it was right for 19 of 38. On 24 further cases it got 11, as does that same guess. This tests the slabs, the energies and that rule together, and says nothing of any one energy's accuracy. The simpler comparisons of rates that are given here weren't tested themselves, and neither they nor the methods' agreement should be read as a forecast of whether or where a film grows. Each surface is one small, ideal patch, which is taken to stay as it is. A rate is that of the most reactive site that was found, however scarce, so a face with few such sites can seem as reactive as one with many. Steps, grain boundaries, dirt, later reactions, the precursor's decomposition in the gas and the growth of nuclei are left out, so a ratio of first steps' rates isn't a film's selectivity. This method's transition states missed our check against measurements: r²SCAN+rVV10 put 18 of 19, mostly of small molecules on silicon and metals, lower against the gas than experiments do, and was off by 0.38 eV on average (76% of their mean size, or 3.7 decades in a rate at 250 °C), and rev-vdW-DF2 by 0.30 eV (59%). A second check judged r²SCAN+rVV10's mean errors by pass marks that we fixed beforehand. Its measurements are mostly of small molecules, and its desorptions mostly of weakly bound ones, near 200 K. The 55 free-energy barriers to desorption from metals were 22% off, mostly too high, which passes, but is no better than guessing one value for all (rev-vdW-DF2 was 30% off, mostly too low, and misses). Without Au and Ag r²SCAN+rVV10's error is 32%, which would miss. The 31 on bare oxides and graphite were 18% off, which passes (rev-vdW-DF2 was 29% off, and misses). The 20 prefactors of desorption were 1.5 decades off, mostly too high, which only just passes, but is no better than guessing one value for all. The 16 free-energy barriers to a first reaction on metals were 26% off, mostly too low, which misses (rev-vdW-DF2 was 26% off, mostly too low, and misses). The 14 free-energy barriers to a layer's decomposition on metals were 51% off, mostly too high, which misses, and is no better than guessing one value for all (rev-vdW-DF2 was 50% off, and misses). The worst was four times too high, in a perfect layer that left its fragments no free site, and 3 more layers gave no value. The 10 chances that a precursor reacts at a collision were 4.2 decades off, too high in 8, which misses, and is no better than guessing one value for all (rev-vdW-DF2 was 4.0 decades off, too high in 8, and misses). About half of those references are our estimates from the dose that saturates a face, whereas the calculation is for its best site. The 12 chances that H₂ or CH₄ reacts at a collision with a metal were 1.6 decades off, too high in 12, which passes (rev-vdW-DF2 was 1.0 decades off, too high in 10, and passes). The 43 full layers' densities were 27% off, which misses. On metals the outcome was right for 42 of 43 molecules that react on heating, and 18 of 27 that leave whole, which misses. Another 5 of its slowest cases hadn't ended. No rate was checked for a precursor of Mo, Ru or Hf, on a native oxide, or for any precursor on a layer. The Al₂O₃ slab isn't in its lowest form. The values here count from the slab as it was prepared, unless they say otherwise.", "definitions": "Energies are electronic ones, in eV, with no zero-point term. A binding energy, a top and a reaction energy count from the surface and the molecule apart, and are negative where they lie lower. A reaction's top is its highest saddle, or what stands in for one, and its products may lie higher still. Its barrier is that top above the whole molecule's bound state, as it's given. No barrier was searched between that state and the gas or a path's start, so the desorption barrier is taken as the binding's size. A reaction's values are those of the site where its path was followed, and its product may lie lower at another. A table of the fastest reaction's rates takes each method's own fastest at each temperature. But on a layer each reaction's way in from the gas was followed too, and gives the top where it's the harder step. A layer's loss counts from the intact layer, with any co-reactant apart. It's that of one of the better-held molecules, so a weaker one may go sooner, and the last ones later. A method that has no value for it is given r²SCAN+rVV10's in the fates. Those and the uptakes are a freshly dosed layer's, before any co-reactant. A star marks what is bound to the surface, and ·H a molecule or ligand that has taken up a hydrogen.", "rates": {"about": "Rates are by transition-state theory, from each named method's energies on r²SCAN+rVV10's structures, with a value for each temperature. The spread is the range of the methods' logarithms. rev-vdW-DF2 and optB88-vdW are close kin, so their agreement shows little. Gases are ideal, with their translation, rigid rotation, symmetry number and spin. Calculated vibrations are r²SCAN+rVV10's harmonic ones, of the whole molecule and of the surface's light atoms that it engages. A small imaginary one counts as real, and any under 50 cm⁻¹ is raised to that. Estimated vibrations come from a rule of ours, which turns a gas's rigid motions into soft vibrations and is fitted to calculated ones, so their prefactors are only typical ones. On 919 calculated states, most of them outside that fit, it misses the free energy's thermal part by 12% on average (about 13-fold in a rate at 280 °C), and by far more with bulky ligands, so it's shifted to match a like calculated state where there is one. For a bulky precursor that is bonded or reacting on an insulator's layer, that shift instead comes from fits of ours to how tightly its structure is held, made on about 4,000 calculated states. With each face left out in turn, they miss those states' thermal part by 5% on average (about threefold in a rate at 250 °C). They're less sure in the most crowded states, and at a top that is no saddle. On a conductor's layer the same fits are used, and are less sure, since they were made on insulators. They're corrected there by half of their mean miss on the clean face, for that precursor or else for others. Every site is taken to cover 0.2 nm², to match the calculated one, to ignore its neighbours and to trap each molecule that strikes it while it's empty. Desorption follows from that by detailed balance. “At once” marks a constant over kT/h, about 10¹³ s⁻¹, where this theory fails and no spread is given. A reaction's rate is how fast an unreacted site is converted for good, if that were its only reaction. A product can fall back until its by-product leaves, or until a further step uses it up, which is assumed to take a second. Only the time that a site spends unreacted is counted, so a rate can exceed that step's. A layer's group that leaves as a molecule counts as lost only once it's in the gas. An H atom that splits off an arriving molecule on a metal is assumed not to return. The rate includes the wait for a molecule, so it can't exceed the collisions, and methods that all reach that limit may still differ on the barrier. Tunnelling, other conformers and a weakly bound molecule's free gliding are left out, so the spread isn't the whole error. These are single steps on an ideal face, and not rates of growth.", "celsius": [150, 250, 350], "pressures_Pa": {"precursor": 10, "inhibitor": 100, "co-reactant": 100}}, "surfaces": {"TiN(100)": {"is": "bare TiN(100)", "work_function_eV": {"r²SCAN+rVV10": 2.79}}, "Al₂O₃": {"is": "amorphous Al₂O₃ with 7.2 OH per nm²", "note": "This is one patch of 1.1 nm² of one glass, whose sites differ from each other and from other patches'.", "slab's_band_edges_from_the_vacuum_eV": {"r²SCAN+rVV10": {"highest_filled": -6.72, "lowest_empty": -2.14}, "HSE06-D3(BJ)": {"highest_filled": -7.6, "lowest_empty": -1.92}}}}, "precursor_on_the_clean_surfaces": {"TiN(100)": {"cell": "1.16 nm², 104 atoms before the gas, 3×3 k-points and 540 eV", "whole_molecule": {"held_by": "2 bonds between its C and the face's Ti and 4 bonds between its O and the face's Ti", "shortest_distances_Å": {"its C to the face's Ti": 2.12, "its O to the face's Ti": 2.11}, "its_most_stretched_bond": "Mo–C, by 9%", "bader_charge_of_the_bound_molecule_e": -1.31, "binding_energy_eV": {"r²SCAN+rVV10": -1.66, "rev-vdW-DF2": -1.1, "optB88-vdW": -1.33, "spread": "0.56 eV (34%)"}, "vibrations": "calculated", "desorption": {"log10_prefactor_per_second_at_250_C": 19.5, "log10_rate_constant_per_second": {"r²SCAN+rVV10": [0.3, 4.0, 6.5], "rev-vdW-DF2": [7.0, 9.4, 11.0], "optB88-vdW": [4.2, 7.2, 9.1], "spread": [6.7, 4.5]}}}, "fastest_reaction_by_r²SCAN+rVV10_at_250_C": {"equation": "Mo(CO)₆ → Mo(CO)₅* + CO* (one of its paths)", "doubts": ["Some of these results are doubtful; see the notes after them."], "sort": "scission of its Mo–CO bond", "lengths_at_its_top_Å": {"Mo–C, parting": 2.5}, "bader_charge_of_the_gas's_atoms_at_its_end_e": -1.59, "barrier_eV": {"r²SCAN+rVV10": 0.57, "rev-vdW-DF2": 0.53, "optB88-vdW": 0.51, "spread": "0.06 eV (11%)"}, "top_eV": {"r²SCAN+rVV10": -1.09, "rev-vdW-DF2": -0.57, "optB88-vdW": -0.82, "spread": "0.52 eV (48%)"}, "reaction_energy_eV": {"r²SCAN+rVV10": -2.49, "rev-vdW-DF2": -1.81, "optB88-vdW": -2.11, "spread": "0.68 eV (27%)"}, "vibrations": "calculated", "log10_prefactor_per_second_at_250_C": 13.7, "notes_on_the_results": {"doubts": ["Its saddle is DFT's version of a proposed path's top, and wasn't joined to the reactants and the product, so a higher one may lie on the way.", "Its reaction energy is that of a lower form of the product, to which no way was calculated."]}}, "log10_rate_of_the_fastest_reaction_per_site_per_second": {"r²SCAN+rVV10": [4.2, 4.2], "rev-vdW-DF2": [4.1, 1.4, -1.3], "optB88-vdW": [4.2, 3.9, 1.1]}, "other_reactions": [{"equation": "Mo(CO)₆ → MoC₆O₆*, with new covalent bonds", "no_result": "DFT followed it, but its top, its product or its rate was unsound, so its values are left out. As calculated it wasn't clearly faster than those that are given, though it might be."}, {"equation": "Mo(CO)₆ → Mo(CO)₅* + CO* (one of its paths)", "doubts": ["Some of these results are doubtful; see the notes after them."], "r²SCAN+rVV10": {"top_eV": -0.45, "reaction_energy_eV": -2.49}, "notes_on_the_results": {"doubts": ["Its saddle is very loose, or another motion's.", "Its reaction energy is that of a lower form of the product, to which no way was calculated."]}}]}, "Al₂O₃": "It isn't given here."}, "inhibitor_on_the_clean_surfaces": {"TiN(100)": {"cell": "1.16 nm², 104 atoms before the gas, 3×3 k-points and 540 eV", "whole_molecule": {"held_by": "2 bonds between its O and the face's Ti and 1 bond between its C and the face's Ti", "shortest_distances_Å": {"its O to the face's Ti": 1.99, "its C to the face's Ti": 2.27}, "its_most_stretched_bond": "C–O, by 14%", "bader_charge_of_the_bound_molecule_e": -1.17, "binding_energy_eV": {"r²SCAN+rVV10": -2.19, "rev-vdW-DF2": -1.7, "optB88-vdW": -1.95, "spread": "0.49 eV (22%)"}, "vibrations": "calculated", "desorption": {"log10_prefactor_per_second_at_250_C": 19.9, "log10_rate_constant_per_second": {"r²SCAN+rVV10": [-0.6, 2.7], "rev-vdW-DF2": [0.3, 4.1, 6.6], "optB88-vdW": [-2.6, 1.8, 4.7]}}}, "fastest_reaction_by_r²SCAN+rVV10_at_250_C": {"equation": "Hacac → acac* + H*, by O–H scission, with the H going to the face's N", "doubts": ["Some of these results are doubtful; see the notes after them."], "sort": "scission of its O–H bond at the face's N", "lengths_at_its_top_Å": {"O–H, parting": 1.14, "H–N, forming": 1.37}, "bader_charge_of_the_gas's_atoms_at_its_end_e": -0.5, "barrier_eV": {"r²SCAN+rVV10": 0.93, "rev-vdW-DF2": 0.78, "optB88-vdW": 0.86, "spread": "0.15 eV (16%)"}, "top_eV": {"r²SCAN+rVV10": -1.26, "rev-vdW-DF2": -0.92, "optB88-vdW": -1.09, "spread": "0.34 eV (27%)"}, "vibrations": "calculated", "log10_prefactor_per_second_at_250_C": 14.4, "notes_on_the_results": {"doubts": ["By r²SCAN+rVV10 at 250 °C its H could return within a second, so its rate holds only if that H is carried off."]}}, "other_reactions": [{"equation": "Hacac → C₅H₇O₂* + H*, by C–H scission, with the H going to the face's N", "notes_on_the_results": {"doubts": ["At 250 °C its product mostly falls back."]}}]}, "Al₂O₃": {"cell": "1.11 nm², 111 atoms before the gas, 1×1 k-points and 540 eV", "whole_molecule": {"held_by": "1 bond between its O and the face's Al and 1 hydrogen bond between its O and the face's H", "shortest_distances_Å": {"its O to the face's Al": 1.96, "its O to the face's H": 1.96}, "bader_charge_of_the_bound_molecule_e": -0.01, "binding_energy_eV": {"r²SCAN+rVV10": -1.44, "rev-vdW-DF2": -1.28, "optB88-vdW": -1.52, "HSE06-D3(BJ)": -1.39, "ωB97M-V": -1.5, "spread": "0.24 eV (17%)"}, "vibrations": "calculated", "desorption": {"log10_prefactor_per_second_at_250_C": 18.9, "log10_rate_constant_per_second": {"r²SCAN+rVV10": [3.1, 6.1, 8.2], "rev-vdW-DF2": [5.0, 7.7, 9.5], "optB88-vdW": [2.1, 7.5], "HSE06-D3(BJ)": [3.7, 6.6, 8.5], "ωB97M-V": [2.4, 5.6, 7.7]}}}, "fastest_reaction_by_r²SCAN+rVV10_at_250_C": {"equation": "OH* + Hacac → acac* + H₂O", "sort": "condensation of its O–H with the face's O–H group", "lengths_at_its_top_Å": {"O–H, parting": 1.65, "H–O, forming": 0.99, "Al–O, forming": 2.44}, "barrier_eV": {"r²SCAN+rVV10": 0.59, "rev-vdW-DF2": 0.61, "optB88-vdW": 0.65, "HSE06-D3(BJ)": 0.63, "ωB97M-V": 0.58, "spread": "0.07 eV (12%)"}, "top_eV": {"r²SCAN+rVV10": -0.85, "rev-vdW-DF2": -0.66, "optB88-vdW": -0.87, "HSE06-D3(BJ)": -0.76, "ωB97M-V": -0.92, "spread": "0.26 eV (31%)"}, "reaction_energy_with_the_by_product_in_the_gas_eV": {"r²SCAN+rVV10": -0.27, "rev-vdW-DF2": -0.13, "optB88-vdW": -0.3, "HSE06-D3(BJ)": -0.29, "ωB97M-V": -0.36, "spread": "0.23 eV (85%)"}, "the_same_with_the_product_settled_to_a_lower_form_which_the_rates_do_not_use_eV": {"r²SCAN+rVV10": -0.67, "rev-vdW-DF2": -0.56, "optB88-vdW": -0.74, "HSE06-D3(BJ)": -0.71, "ωB97M-V": -0.78, "spread": "0.22 eV (33%)"}, "desorption_barrier_of_the_by_product_eV": {"r²SCAN+rVV10": 0.91, "rev-vdW-DF2": 0.77, "optB88-vdW": 0.84, "HSE06-D3(BJ)": 0.76, "ωB97M-V": 0.88, "spread": "0.15 eV (16%)"}, "vibrations": "calculated", "log10_prefactor_per_second_at_250_C": 13.1}, "other_reactions": [{"equation": "Hacac → acac* + H*, by O–H scission", "doubts": ["Some of these results are doubtful; see the notes after them."], "notes_on_the_results": {"doubts": ["At 250 °C its product mostly falls back.", "Another proposed path, which might be lower, came to nothing in DFT.", "Its reaction energy is that of a lower form of the product, to which no way was calculated."]}}]}}, "inhibitor_layers": {"TiN(100)": {"form": "a layer of C₅H₇O₂ from Hacac, held by O–Ti bonds (Hacac → C₅H₇O₂* + ½ H₂)", "doubts": ["Some of these results are doubtful; see the notes after them."], "molecules_in_the_cell": 6, "molecules_per_nm2": 3.4, "height_Å": 5.0, "bonds_to_the_face": {"O–Ti": {"for_each_molecule": 2.0, "mean_Å": 1.98}}, "share_of_the_face_hidden_from_above": 0.95, "widest_opening_from_above_Å": 0.7, "widest_opening_with_one_missing_Å": 2.2, "energy_of_adding_the_first_eV": {"r²SCAN+rVV10": -2.22, "rev-vdW-DF2": -1.87, "optB88-vdW": -2.12, "spread": "0.35 eV (16%)"}, "loss_by_H₂": {"equation": "C₅H₇O₂* + H₂ → Hacac + H*", "top_eV": {"r²SCAN+rVV10": 0.98, "rev-vdW-DF2": 1.19, "optB88-vdW": 1.18, "spread": "0.21 eV (21%)"}, "note": "In r²SCAN+rVV10 its top is crossed far faster than this, and the rate is set by the escape of what leaves.", "reaction_energy_with_the_by_product_adsorbed_eV": {"r²SCAN+rVV10": 0.97, "rev-vdW-DF2": 1.17, "optB88-vdW": 1.17, "spread": "0.20 eV (21%)"}, "reaction_energy_with_the_by_product_in_the_gas_eV": {"r²SCAN+rVV10": 2.23, "rev-vdW-DF2": 1.91, "optB88-vdW": 2.25, "spread": "0.34 eV (15%)"}, "vibrations": "calculated", "log10_rate_per_molecule_per_second": {"r²SCAN+rVV10": [-16.7, -11.6, -8.1], "rev-vdW-DF2": [-12.9, -9.2, -7.2], "optB88-vdW": [-16.9, -11.8, -8.3], "spread": [4.0, 2.6, 1.1]}}, "notes_on_the_results": {"doubts": ["The program warned of the cell with 3 molecules (density in vacuum).", "The program warned of the cell with 4 molecules (density in vacuum).", "The program warned of the cell with 5 molecules (density in vacuum).", "The program warned of the cell with 7 molecules (density in vacuum).", "The program warned of the layer with a hole (density in vacuum)."]}}, "Al₂O₃": {"form": "a layer of C₅H₇O₂ from Hacac, held by O–Al bonds, in place of some of the face's OH (Hacac + OH* → C₅H₇O₂* + H₂O)", "molecules_in_the_cell": 4, "molecules_per_nm2": 3.6, "height_Å": 4.0, "bonds_to_the_face": {"O–Al": {"for_each_molecule": 2.0, "mean_Å": 1.92}}, "hydrogen_bonds": {"the face's O–H to its O": {"for_each_molecule": 0.5, "mean_Å": 2.01}}, "share_of_the_face_hidden_from_above": 0.92, "widest_opening_from_above_Å": 2.2, "widest_opening_with_one_missing_Å": 2.4, "face's_protons_left_in_the_cell": {"O–H": 4}, "energy_of_adding_the_first_eV": {"r²SCAN+rVV10": -0.67, "rev-vdW-DF2": -0.56, "optB88-vdW": -0.74, "HSE06-D3(BJ)": -0.71, "ωB97M-V": -0.78, "spread": "0.22 eV (33%)"}, "loss_by_heat": {"equation": "C₅H₇O₂* + H* → Hacac", "doubts": ["Some of these results are doubtful; see the notes after them."], "top_eV": {"r²SCAN+rVV10": 1.15, "rev-vdW-DF2": 1.21, "optB88-vdW": 1.21, "HSE06-D3(BJ)": 1.09, "ωB97M-V": 1.21, "spread": "0.12 eV (10%)"}, "reaction_energy_with_the_by_product_in_the_gas_eV": {"r²SCAN+rVV10": 1.17, "rev-vdW-DF2": 1.03, "optB88-vdW": 1.34, "HSE06-D3(BJ)": 0.94, "ωB97M-V": 1.32, "spread": "0.40 eV (34%)"}, "vibrations": "calculated", "log10_rate_per_molecule_per_second": {"r²SCAN+rVV10": [1.0, 3.4, 5.0], "rev-vdW-DF2": [0.4, 2.9, 4.6], "optB88-vdW": [0.4, 2.8, 4.5], "HSE06-D3(BJ)": [1.9, 4.0, 5.5], "ωB97M-V": [0.4, 2.9, 4.5], "spread": [1.5, 1.2, 1.0]}, "notes_on_the_results": {"doubts": ["The layer is crowded, in that its weakest molecule gains 0.7 eV less than a lone one in r²SCAN+rVV10. Any one molecule's loss can relieve that, so a fast loss may only thin the layer."]}}, "loss_by_H₂": {"equation": "C₅H₇O₂* + H₂ → Hacac + H*", "doubts": ["Some of these results are doubtful; see the notes after them."], "top_eV": {"r²SCAN+rVV10": 1.63, "rev-vdW-DF2": 1.61, "optB88-vdW": 1.64, "HSE06-D3(BJ)": 1.57, "ωB97M-V": 1.61, "spread": "0.07 eV (4%)"}, "reaction_energy_with_the_by_product_in_the_gas_eV": {"r²SCAN+rVV10": 2.18, "rev-vdW-DF2": 1.85, "optB88-vdW": 2.22, "HSE06-D3(BJ)": 1.83, "ωB97M-V": 2.35, "spread": "0.52 eV (24%)"}, "vibrations": "calculated", "log10_rate_per_molecule_per_second": {"r²SCAN+rVV10": [-17.4, -13.4, -10.6], "rev-vdW-DF2": [-17.2, -13.2, -10.5], "optB88-vdW": [-17.5, -13.5, -10.7], "HSE06-D3(BJ)": [-16.8, -12.9, -10.2], "ωB97M-V": [-17.7, -13.3, -10.6], "spread": [0.9, 0.6, 0.5]}, "notes_on_the_results": {"doubts": ["The layer is crowded, in that its weakest molecule gains 0.7 eV less than a lone one in r²SCAN+rVV10. Any one molecule's loss can relieve that, so a fast loss may only thin the layer."]}}}}, "precursor_on_a_full_layer": {"TiN(100)": {"cell": "1.78 nm², with 244 atoms in the slab and its layer, 2×2 k-points and a cutoff of 540 eV", "not_searched": ["The clean face's reaction Mo(CO)₆ → MoC₆O₆*, with new covalent bonds wasn't searched here."], "whole_molecule": {"held_by": "no bond or hydrogen bond, going by distances", "shortest_distances_Å": {"its O to an inhibitor's H": 2.62}, "height_of_its_Mo_above_the_undisturbed_layer's_highest_heavy_atom_Å": 3.9, "bader_charge_of_the_bound_molecule_e": -0.12, "binding_energy_eV": {"r²SCAN+rVV10": -0.39, "rev-vdW-DF2": -0.32, "optB88-vdW": -0.5, "spread": "0.18 eV (46%)"}, "vibrations": "estimated", "desorption": {"log10_rate_constant_per_second": {"r²SCAN+rVV10": ["at once", "at once", "at once"], "rev-vdW-DF2": ["at once", "at once", "at once"], "optB88-vdW": [11.8, 12.7, "at once"]}}}, "fastest_reaction_by_r²SCAN+rVV10_at_250_C": {"equation": "Mo(CO)₆ → Mo(CO)₅* + CO*", "doubts": ["Some of these results are doubtful; see the notes after them."], "sort": "scission of its Mo–CO bond", "lengths_at_its_top_Å": {"Mo–C, parting": 3.42}, "barrier_eV": {"r²SCAN+rVV10": 1.6, "rev-vdW-DF2": 1.76, "optB88-vdW": 1.63, "spread": "0.16 eV (10%)"}, "reaction_energy_eV": {"r²SCAN+rVV10": 1.02, "rev-vdW-DF2": 1.19, "optB88-vdW": 0.9, "spread": "0.29 eV (28%)"}, "vibrations": "estimated", "log10_prefactor_per_second_at_250_C": 11.4, "notes_on_the_results": {"doubts": ["By r²SCAN+rVV10 at 250 °C its product mostly falls back, so its rate rests on the assumed further step, and would be higher if that is quicker."]}}}, "Al₂O₃": {"note": "These take the layer as given, though r²SCAN+rVV10 doesn't show it to stay at 150 or 250 or 350 °C.", "cell": "1.11 nm², with 159 atoms in the slab and its layer, 1×1 k-points and a cutoff of 540 eV", "whole_molecule": {"held_by": "no bond or hydrogen bond, going by distances", "shortest_distances_Å": {"its O to the face's H": 2.35}, "height_of_its_Mo_above_the_undisturbed_layer's_highest_heavy_atom_Å": 1.6, "bader_charge_of_the_bound_molecule_e": -0.03, "binding_energy_eV": {"r²SCAN+rVV10": -0.49, "rev-vdW-DF2": -0.36, "optB88-vdW": -0.67, "HSE06-D3(BJ)": -0.5, "ωB97M-V": -0.53, "spread": "0.31 eV (63%)"}, "vibrations": "estimated", "desorption": {"log10_prefactor_per_second_at_250_C": 16.4, "log10_rate_constant_per_second": {"r²SCAN+rVV10": [12.0, 12.8, "at once"], "rev-vdW-DF2": ["at once", "at once", "at once"], "optB88-vdW": [9.8, 11.1, 11.9], "HSE06-D3(BJ)": [11.8, 12.7, "at once"], "ωB97M-V": [11.5, 12.4, 13.0]}}}, "fastest_reaction_by_r²SCAN+rVV10_at_250_C": {"equation": "[C₅H₇O₂]* + Mo(CO)₆ → [C₅H₇O₂]Mo(CO)₅* + CO, where the inhibitor's group is in square brackets", "doubts": ["Its by-product was started where a simple model of dispersion holds it well, so it may bind more strongly elsewhere on the surface."], "sort": "an attack at a lone pair of the inhibitor's O", "lengths_at_its_top_Å": {"Mo–C, parting": 2.94, "Mo–O, forming": 2.85}, "barrier_eV": {"r²SCAN+rVV10": 1.27, "rev-vdW-DF2": 1.23, "optB88-vdW": 1.18, "HSE06-D3(BJ)": 1.29, "ωB97M-V": 1.23, "spread": "0.11 eV (9%)"}, "reaction_energy_with_the_by_product_in_the_gas_eV": {"r²SCAN+rVV10": 0.43, "rev-vdW-DF2": 0.54, "optB88-vdW": 0.25, "HSE06-D3(BJ)": 0.44, "ωB97M-V": 0.31, "spread": "0.29 eV (67%)"}, "desorption_barrier_of_the_by_product_eV": {"r²SCAN+rVV10": 0.13, "rev-vdW-DF2": 0.1, "optB88-vdW": 0.17, "HSE06-D3(BJ)": 0.13, "ωB97M-V": 0.13, "spread": "0.07 eV (54%)"}, "vibrations": "calculated and estimated", "log10_prefactor_per_second_at_250_C": 12.9}, "other_reactions": [{"equation": "Mo(CO)₆ → Mo(CO)₅* + CO", "doubts": ["Its by-product was started where a simple model of dispersion holds it well, so it may bind more strongly elsewhere on the surface.", "Some of these results are doubtful; see the notes after them."], "r²SCAN+rVV10": {"reaction_energy_with_the_by_product_in_the_gas_eV": 1.33}, "notes_on_the_results": {"doubts": ["Its saddle wasn't followed down to the reactants and the products.", "The search drew one of the face's own O atoms 2.3 Å up, and the energies include that. No barrier to that was calculated.", "The search drew one of the face's own O atoms 2.3 Å up in the products, and the energies include that. No barrier to that was calculated.", "Other bonds changed too, or an inhibitor was pushed up, and the energies include that."]}}]}}, "precursor_on_a_layer_with_one_molecule_missing": {"TiN(100)": {"cell": "1.78 nm², with 230 atoms in the slab and its layer, 2×2 k-points and a cutoff of 540 eV", "not_searched": ["The clean face's reaction Mo(CO)₆ → MoC₆O₆*, with new covalent bonds wasn't searched here."], "whole_molecule": {"held_by": "no bond or hydrogen bond, going by distances", "shortest_distances_Å": {"its C to an inhibitor's H": 2.42}, "height_of_its_Mo_above_the_undisturbed_layer's_highest_heavy_atom_Å": 2.3, "bader_charge_of_the_bound_molecule_e": -0.11, "binding_energy_eV": {"r²SCAN+rVV10": -0.43, "rev-vdW-DF2": -0.25, "optB88-vdW": -0.53, "spread": "0.28 eV (65%)"}, "vibrations": "estimated", "desorption": {"log10_rate_constant_per_second": {"r²SCAN+rVV10": [12.7, "at once", "at once"], "rev-vdW-DF2": ["at once", "at once", "at once"], "optB88-vdW": [11.5, 12.5, 13.1]}}}, "fastest_reaction_by_r²SCAN+rVV10_at_250_C": {"equation": "Mo(CO)₆ → Mo(CO)₅* + CO*", "doubts": ["Some of these results are doubtful; see the notes after them."], "sort": "scission of its Mo–CO bond", "lengths_at_its_top_Å": {"Mo–C, parting": 2.39}, "barrier_eV": {"r²SCAN+rVV10": 0.22, "rev-vdW-DF2": 0.69, "optB88-vdW": 0.54, "spread": "0.47 eV (214%)"}, "reaction_energy_eV": {"r²SCAN+rVV10": -0.44, "rev-vdW-DF2": 0.21, "optB88-vdW": -0.22, "spread": "0.65 eV (148%)"}, "vibrations": "estimated", "log10_prefactor_per_second_at_250_C": 8.6, "notes_on_the_results": {"doubts": ["By r²SCAN+rVV10 at 250 °C its product mostly falls back, so its rate rests on the assumed further step, and would be higher if that is quicker, as when its parts move apart on the metal or one of them desorbs."]}}}, "Al₂O₃": {"note": "These take the layer as given, though r²SCAN+rVV10 doesn't show it to stay at 150 or 250 or 350 °C.", "cell": "1.11 nm², with 147 atoms in the slab and its layer, 1×1 k-points and a cutoff of 540 eV", "whole_molecule": {"held_by": "hydrogen bonding of its O to the face's H", "shortest_distances_Å": {"its O to the face's H": 2.14}, "height_of_its_Mo_above_the_undisturbed_layer's_highest_heavy_atom_Å": 1.4, "bader_charge_of_the_bound_molecule_e": -0.02, "binding_energy_eV": {"r²SCAN+rVV10": -0.5, "rev-vdW-DF2": -0.38, "optB88-vdW": -0.65, "HSE06-D3(BJ)": -0.53, "ωB97M-V": -0.54, "spread": "0.27 eV (54%)"}, "vibrations": "estimated", "desorption": {"log10_prefactor_per_second_at_250_C": 16.4, "log10_rate_constant_per_second": {"r²SCAN+rVV10": [11.8, 12.7, "at once"], "rev-vdW-DF2": ["at once", "at once", "at once"], "optB88-vdW": [10.0, 11.2, 12.0], "HSE06-D3(BJ)": [11.4, 12.4, 13.0], "ωB97M-V": [11.3, 12.3, 13.0]}}}, "fastest_reaction_by_r²SCAN+rVV10_at_250_C": {"equation": "[C₅H₇O₂]* + Mo(CO)₆ → [C₅H₇O₂]Mo(CO)₅* + CO, where the inhibitor's group is in square brackets", "doubts": ["Some of these results are doubtful; see the notes after them."], "sort": "an attack at a lone pair of the inhibitor's O", "lengths_at_its_top_Å": {"Mo–C, parting": 2.92, "Mo–O, forming": 2.74}, "barrier_eV": {"r²SCAN+rVV10": 1.29, "rev-vdW-DF2": 1.25, "optB88-vdW": 1.27, "HSE06-D3(BJ)": 1.29, "ωB97M-V": 1.3, "spread": "0.05 eV (4%)"}, "reaction_energy_with_the_by_product_in_the_gas_eV": {"r²SCAN+rVV10": 0.43, "rev-vdW-DF2": 0.48, "optB88-vdW": 0.29, "HSE06-D3(BJ)": 0.39, "ωB97M-V": 0.39, "spread": "0.19 eV (44%)"}, "desorption_barrier_of_the_by_product_eV": {"r²SCAN+rVV10": 0.11, "rev-vdW-DF2": 0.08, "optB88-vdW": 0.15, "HSE06-D3(BJ)": 0.12, "ωB97M-V": 0.12, "spread": "0.07 eV (64%)"}, "vibrations": "calculated and estimated", "log10_prefactor_per_second_at_250_C": 13.3, "notes_on_the_results": {"doubts": ["Other bonds changed too, or an inhibitor was pushed up, and the energies include that."]}}, "other_reactions": [{"equation": "Mo(CO)₆ → Mo(CO)₅* + CO", "r²SCAN+rVV10": {"reaction_energy_with_the_by_product_in_the_gas_eV": 0.72}}]}}, "comparison": {"about": "These are calculated steps on ideal slabs, and no forecast of whether or where a film grows, even where the methods agree. A rule that we built on such steps called 22 of 50 published cases of selective deposition rightly (44%), where always saying “no selectivity” gets 25. What follows comes from the same states as the rates above. The precursor's uptake is how often an empty site gains it for at least a second. Where the bound molecule stays that long, every collision is assumed to count, less any that a calculated saddle before that state turns back. Otherwise it's the collisions times the chance of its likeliest reaction that leaves its central atom there. It has a range where a product can fall back or carry that atom off, or where the whole molecule, if it ignored its neighbours, would fill most sites but leaves within a second, as the further step that uses that state up takes a second or no time. Where r²SCAN+rVV10 has a by-product leave within that second, its calculated exit is the further step, and gives no range. By our own criterion the inhibitor stays where a lone molecule takes the layer's form within 100 s at 100 Pa, and then can't return to the gas within a second. A form that loses an H to a metal, or an acidic one to a bare metallic nitride's N or a metal's adsorbed O (whose hop to the metal is assumed), stays instead unless it's over 0.2 eV uphill in free energy, with that H adsorbed or gone as H₂ at 0.1 Pa, and always where we lack the H's energy. The layer is then taken to be complete, unless heat removes one of its molecules, or takes one over the top of a scission on a metal (other than a β hydrogen's), within a second, which may only thin it, and the precursor then has no rate. Nor has it where a form that wouldn't last crosses such a top, or loses one of two fragments other than H, sooner than it returns to the gas. Otherwise, where no form stays the surface is taken to be clean, though a few molecules may still break there, and where only another form does, whose layer wasn't calculated, the precursor has no rate. A layer is full by our own cut-off on what a further molecule gains, and a missing molecule's site is as it was before the inhibitor came. Further bonds, cross-links and reactions of a molecule's leftover ligands are left out, and only a few sorts of loss were searched. A form that has given off a by-product is assumed not to return, though on a hydroxylated oxide it might, by taking a neighbouring OH's proton.", "the_inhibitor's_fate": {"TiN(100)": {"note": "These leave out its decomposition, which has no calculated rate.", "r²SCAN+rVV10": ["stays unless it decomposes", "stays unless it decomposes", "stays unless it decomposes"], "rev-vdW-DF2": ["stays unless it decomposes", "stays unless it decomposes", "stays unless it decomposes"], "optB88-vdW": ["stays unless it decomposes", "stays unless it decomposes", "stays unless it decomposes"]}, "Al₂O₃": {"r²SCAN+rVV10": ["thins or decomposes", "thins or decomposes", "thins or decomposes"], "rev-vdW-DF2": ["thins or decomposes", "thins or decomposes", "thins or decomposes"], "optB88-vdW": ["thins or decomposes", "thins or decomposes", "thins or decomposes"], "HSE06-D3(BJ)": ["thins or decomposes", "thins or decomposes", "thins or decomposes"], "ωB97M-V": ["thins or decomposes", "thins or decomposes", "thins or decomposes"]}}, "at_250_C": {"the inhibitor": "By r²SCAN+rVV10, on TiN(100) the inhibitor stays unless it decomposes, and on Al₂O₃ it thins or decomposes. On TiN(100) the layer's form lasts only if the H that it loses is carried off. On TiN(100) no rate is given for the layer's loss by heat. On Al₂O₃ heat removes a better-held molecule of the layer in about 10^-3 s (C₅H₇O₂* + H* → Hacac, +1.2 eV), which may only thin it, as it's crowded. What that leaves can differ from the calculated gap."}}, "run_times": {"about": "Measured hours of all the calculations that this pair draws on, most of which other records share. A card is a GPU.", "programs": ["dft", "dft", "PET-MAD-S 1.6.0", "dft-python", "simple-dftd3 1.7"], "r²SCAN+rVV10": {"core_hours": 2295.61}, "rev-vdW-DF2": {"core_hours": 149.29}, "optB88-vdW": {"core_hours": 163.84}, "HSE06-D3(BJ)": {"core_hours": 2.62, "card_hours": 0.18}, "ωB97M-V": {"core_hours": 40.22, "card_hours": 0.26}, "searches, and other runs": {"core_hours": 686.24, "card_hours": 0.26}}}